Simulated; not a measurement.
{"formula": "C11H11ClN4O2", "space_group": "Cc", "property": "Bader charges", "method": {"name": "r²SCAN+rVV10, with Bader's analysis of the density", "program": "our DFT code", "known_error": "In our tests on over 100 crystals, our DFT code's and VASP's mean charges of an element differed by 0.01 e in the median, and by about 0.3 e at most, in perchlorates, where our DFT code's match a calculation with all the electrons."}, "notes": ["Sites are numbered by element in the order of the structure's list, and are given only where an element's atoms differ by 0.05 e or more.", "A Bader charge is not an oxidation state: in a salt it's usually smaller, and in an alloy it also counts how the atoms share the space.", "Our own script averages the atoms' charges, and gives any maximum of the density on a bond between two like atoms of a non-metal or metalloid to those atoms.", "The remaining notes are on the crystal's structure and ground state.", "In a crystal of molecules, the gap in r²SCAN+rVV10 was typically 35 to 45% narrower than by G₀W₀ in our tests."], "values": {"mean_charges_e": {"C": 0.58, "H": 0.16, "O": -1.25, "N": -1.32, "Cl": -0.27}, "charges_of_unlike_sites_e": {"C1": 0.41, "C2": -0.03, "C3": 0.03, "C4": -0.02, "C5": 0.02, "C6": 0.03, "C7": 0.35, "C8": 0.33, "C9": 1.56, "C10": 1.72, "C11": 1.93, "H1": 0.12, "H2": 0.07, "H3": 0.06, "H4": 0.04, "H5": 0.1, "H6": 0.08, "H7": 0.09, "H8": 0.06, "H9": 0.52, "H10": 0.5, "H11": 0.08}, "mean_basin_volumes_Å3": {"C": 8.4, "H": 5.6, "O": 18.6, "N": 13.7, "Cl": 30.5}}, "structure": {"cell": {"a": 12.702, "b": 7.639, "c": 11.716, "beta": 102.71}, "sites": [["C", "4a", 0, 0.0071, 0], ["C", "4a", 0.004, 0.1144, 0.5908], ["C", "4a", 0.0471, 0.0352, 0.4064], ["C", "4a", 0.0552, 0.2738, 0.5884], ["C", "4a", 0.0965, 0.1971, 0.4067], ["C", "4a", 0.103, 0.3177, 0.4962], ["C", "4a", 0.2454, 0.1933, 0.0608], ["C", "4a", 0.2573, 0.3352, 0.8684], ["C", "4a", 0.3173, 0.2808, 0.7759], ["C", "4a", 0.3383, 0.0674, 0.9157], ["C", "4a", 0.4313, 0.1944, 0.4347], ["H", "4a", 0.0447, 0.0563, 0.8359], ["H", "4a", 0.0557, 0.3673, 0.6581], ["H", "4a", 0.1425, 0.4424, 0.4937], ["H", "4a", 0.1644, 0.2481, 0.048], ["H", "4a", 0.171, 0.3523, 0.8309], ["H", "4a", 0.2442, 0.0596, 0.0924], ["H", "4a", 0.2894, 0.4594, 0.908], ["H", "4a", 0.301, 0.2722, 0.1254], ["H", "4a", 0.4067, 0.0434, 0.7699], ["H", "4a", 0.4092, 0.3264, 0.5769], ["H", "4a", 0.4651, 0.417, 0.1617], ["O", "4a", 0.3276, 0.3653, 0.691], ["O", "4a", 0.4699, 0.1833, 0.3463], ["N", "4a", 0.2771, 0.1914, 0.95], ["N", "4a", 0.3582, 0.1183, 0.8083], ["N", "4a", 0.3698, 0.0724, 0.4765], ["N", "4a", 0.4464, 0.3367, 0.5083], ["Cl", "4a", 0.1487, 0.2517, 0.2857]], "relaxed_in": "r²SCAN+rVV10", "starting_structure": "a measured one from the Crystallography Open Database"}, "ground_state": {"method": "r²SCAN+rVV10", "program": "our DFT code", "energy_above_hull_meV_per_atom": 218, "magnetic_order": "none"}, "run_times": {"this_property": ["Our DFT code, r²SCAN+rVV10 single point with Bader charges (58 atoms, 75 k-points): 39 s on 16 vCPUs (AMD EPYC)."]}}